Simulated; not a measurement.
{"molecule": "TiCl4(AsH3)", "what": "The cross section and rate for the ionisation of (arsine)tetrachlorotitanium by electrons, with its polarisability, in the gas", "formula": "H3AsCl4Ti", "ligands": {"AsH3": "arsine"}, "about": "Each species is calculated as one molecule in vacuum, in its lowest form found. Molecules are chosen to fill series, and some have never been made.", "series": ["The ions of MCl4(AsH3), in the gas", "The ions of Ti(AsH3)X4, in the gas", "The ions of TiCl4L (L neutral), in the gas"], "method": {"structure": "The lowest form found of the neutral, a singlet, from starts that the learned potential OrbMol-v2 proposed. It was relaxed in ωB97X-D3(BJ), in PySCF.", "cross_section": "The binary-encounter-Bethe (BEB) model of Kim and Rudd (Phys. Rev. A 50, 3954), a formula with no fitted constant, on the binding and kinetic energies of Hartree–Fock orbitals from PySCF 2.15.1. Those are in def2-TZVP. The level with the largest share (94%) of the orbital that ωB97X-D3(BJ)'s ion lacks is moved to ωB97M-V's vertical ionisation energy, as is any that lies above that, and the others keep Hartree–Fock's energies, which are often too deep. The rates depend strongly on those levels, so they're rougher than the peak. It's the total over all the ions that a collision gives, but leaves out excitation followed by autoionisation. Orbitals of like energies are listed together. Atoms beyond Ne have that basis uncontracted, and SBKJC core potentials, after Huo and Kim (Chem. Phys. Lett. 319, 576). Ionisation from those cores is left out.", "on_G₀W₀'s_levels": "The same sum, on ωB97X-D3(BJ)'s orbitals in that basis, with their binding energies from PySCF's G₀W₀ (density-fitted, by analytic continuation), and with no level moved. Each estimates a band of the photoelectron spectrum, without spin–orbit coupling, though beyond about 20 eV a real band often breaks up into satellites. Levels that DFT puts deeper than 40 eV only keep DFT's energies, and are marked so. A level's make-up is Löwdin's, in the free atoms' orbitals.", "dipole_and_polarisability": "ωB97M-V without its VV10 term, in PySCF, with all electrons in x2c-TZVPPall and diffuse functions. The polarisability is the electronic part alone, from the dipole in small static fields."}, "checks_against_measurements": ["On 1 measured peak cross section of a transition metal's compound, BEB on Hartree–Fock's levels is off by 0.30 Å² (2.0%), but that is too few to judge. BEB on G₀W₀'s levels is off by 9.7%.", "The rates, and the cross sections away from the peak, aren't checked.", "On 23 measured first photoelectron bands of transition metals' compounds (mostly closed shells), G₀W₀ is off by a mean of 0.25 eV (2.6%) and at most 0.7 eV, which passes the limit of 5% that was set beforehand. Their deeper levels aren't checked.", "On 16 measured polarisabilities (of hydrides, halides, three metallocenes and OsO4), ωB97M-V is off by a mean of 0.31 Å³ (3.6%), which passes the limit of 6% that was set beforehand, as do its trends. It had no case like this one, so this counts as unchecked."], "vertical_ionisation_energy_eV": {"ωB97M-V": 10.08, "PBE0-D3(BJ)": 9.83, "r²SCAN-D4": 9.65, "B2GP-PLYP-D3(BJ)": 9.95, "CCSD(T)": 10.09}, "Hartree–Fock_orbitals_[binding_eV,kinetic_eV,electrons]": [[10.9, 22.4, 2, "moved to the ionisation energy"], [12.1, 24.7, 4], [12.6, 23.8, 2], [13.5, 22.8, 4], [13.9, 22.9, 4], [14.2, 21.8, 2], [14.5, 32.3, 6], [15.3, 15.6, 4], [15.3, 21.0, 2], [24.5, 10.1, 2], [29.4, 16.4, 6], [29.9, 14.5, 2], [54.9, 66.7, 6], [85.4, 37.8, 2]], "BEB_cross_section_Å²": {"12 eV": 0.308, "15 eV": 2.03, "20 eV": 7.12, "30 eV": 13.6, "50 eV": 18.7, "70 eV": 19.5, "100 eV": 18.8, "200 eV": 14.6, "500 eV": 8.39, "1000 eV": 5.05}, "its_peak": {"eV": 70, "Å²": 19.5}, "BEB_rate_coefficient_for_Maxwellian_electrons_m³_per_s": {"kT = 2 eV": {"value": 3.2e-16, "with_the_methods'_highest_and_lowest_ionisation_energies": [3.1e-16, 3.6e-16]}, "kT = 3 eV": {"value": 3.1e-15, "with_the_methods'_highest_and_lowest_ionisation_energies": [3.1e-15, 3.4e-15]}, "kT = 5 eV": {"value": 2.4e-14, "with_the_methods'_highest_and_lowest_ionisation_energies": [2.4e-14, 2.5e-14]}, "kT = 10 eV": {"value": 1.3e-13, "with_the_methods'_highest_and_lowest_ionisation_energies": [1.3e-13, 1.4e-13]}}, "on_G₀W₀'s_levels": {"G₀W₀_levels_[binding_eV,kinetic_eV,electrons,make-up]": [[10.2, 23.0, 2, "52% Cl 3p, 32% As 4p"], [11.2, 25.1, 4, "98% Cl 3p"], [11.6, 24.1, 2, "100% Cl 3p"], [12.4, 23.6, 4, "89% Cl 3p"], [12.8, 24.6, 6, "80% Cl 3p"], [13.1, 35.5, 6, "71% Cl 3p, 21% Ti 3d"], [13.9, 20.6, 2, "68% Cl 3p"], [14.4, 15.8, 4, "42% H 1s, 42% As 4p"], [21.9, 10.3, 2, "61% As 4s, 33% H 1s"], [24.6, 16.7, 6, "93% Cl 3s"], [25.1, 14.6, 2, "82% Cl 3s"], [47.0, 65.5, 6, "98% Ti 3p", "DFT's"], [72.3, 37.2, 2, "98% Ti 3s", "DFT's"]], "BEB_cross_section_Å²": {"12 eV": 0.487, "15 eV": 3.5, "20 eV": 9.29, "30 eV": 16.5, "50 eV": 21.8, "70 eV": 22.5, "100 eV": 21.4, "200 eV": 16.4, "500 eV": 9.39, "1000 eV": 5.62}, "its_peak": {"eV": 67, "Å²": 22.5}, "BEB_rate_coefficient_for_Maxwellian_electrons_m³_per_s": {"kT = 2 eV": 4.7e-16, "kT = 3 eV": 4.5e-15, "kT = 5 eV": 3.1e-14, "kT = 10 eV": 1.6e-13}, "agreement": "Its first level, at 10.24 eV, is 2% above ωB97M-V's vertical ionisation energy. Its peak is 15% above that on Hartree–Fock's levels, and its rate at kT = 3 eV is 42% above theirs."}, "in_ωB97M-V": {"dipole_moment_D": 3.86, "mean_polarisability_Å³": 19.6}, "atoms_in_ωB97X-D3(BJ)_Å": "Ti 0.000 0.000 0.000; Cl -1.022 -1.401 1.353; Cl -1.134 1.751 -0.700; Cl -0.047 -1.191 -1.832; Cl 2.179 0.214 0.219; As 0.053 1.497 2.270; H 0.729 0.939 3.491; H 0.723 2.842 2.230; H -1.251 1.907 2.894", "run_times": ["ωB97X-D3(BJ) relaxations of a neutral species, with its vibrations, and its single points in four functionals and with spin–orbit coupling, and its ions at that structure, its Hartree–Fock orbitals and its dipole in small fields, in PySCF (9 atoms): 1,187 s on 8 vCPUs (AMD EPYC).", "ωB97X-D3(BJ) single points of a neutral and its cation, with the neutral's Hartree–Fock orbitals and G0W0 levels, in PySCF (9 atoms): 283 s on 8 vCPUs (AMD EPYC)."]}